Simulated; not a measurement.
{"formula": "CuAu5Bi", "space_group": "P4/mmm", "property": "relaxed structure and formation energy", "method": {"name": "r²SCAN", "program": "our DFT code", "known_error": "On alloys and other crystals with few anions or none in our tests, it missed measured formation enthalpies by 0.05 eV per atom and volumes by 1.5% on average. Its competing phases and elements may have used any of our builds. Put on one zero, their energies agreed within 0.13 meV per atom in nine of ten, but about one magnetic run in fifty ended in another state."}, "notes": ["A learned potential took the relaxation's first steps, and DFT finished it. No distortion of lower symmetry was looked for, except any that an order of spins or orbitals brings, so the crystal may be unstable against one.", "The values with spin–orbit coupling rest on a further run, with no atom moved. All the others leave it out. In our tests on six compounds, our DFT code and VASP differed by 0.01 eV per atom on average in the coupling's effect on the formation energy.", "The hull is built from a list of measured and predicted phases of these elements, in the same method. Most of those were relaxed by a learned potential and then loosely by DFT, which in a few left the potential's cell as it was.", "In our tests the cohesive energies of 22 transition metals missed by 0.4 eV per atom on average, and a compound carries its elements' errors in proportion.", "Without spin–orbit coupling, which lowers free atoms of Tl, Pb, Bi and Po, the cohesive energy is too high.", "The states at the Fermi level are averaged over about 0.1 eV.", "A label such as Au1 counts that element's sites, in the structure's order.", "The formation energy is relative to fcc Cu, fcc Au and rhombohedral Bi.", "Our list of phases has no other structure of this formula, so none was compared."], "values": {"formation_energy_eV_per_atom": 0.047, "energy_above_hull_meV_per_atom": 70, "cohesive_energy_eV_per_atom": 3.28, "band_gap_eV": 0.0, "states_at_fermi_level_per_eV_per_atom": 0.39, "unenhanced_sommerfeld_coefficient_mJ_per_K2_per_mol_of_atoms": 0.93, "density_g_per_cm3": 15.24, "volume_Å3_per_atom": 19.57, "magnetic_order": "none", "formation_energy_with_spin_orbit_eV_per_atom": 0.063, "band_gap_with_spin_orbit_eV": 0.0, "states_at_fermi_level_with_spin_orbit_per_eV_per_atom": 0.44, "dimensions_of_bonding": 3, "is_polar": false, "nearest_neighbours_Å": {"Au–Au": 2.81, "Cu–Au": 2.81, "Au–Bi": 3.04}, "neighbours": {"Cu": "12 Au (4 at 2.81 and 8 at 2.84 Å) [cuboctahedron]", "Au1": "4 Cu at 2.81 Å and 8 Au at 2.84 Å [cuboctahedron]", "Au2": "6 Au (4 at 2.81 and 2 at 2.84 Å), 2 Cu at 2.84 Å and 2 Bi at 3.04 Å", "Bi": "8 Au at 3.04 Å"}, "shortest_distances_of_other_pairs_Å": {"Cu–Cu": 3.98, "Bi–Bi": 3.98}, "lowest_mixture_of_other_formulas": [{"formula": "CuAu2", "space_group": "I4/mmm", "share_of_atoms": 0.429, "formation_energy_eV_per_atom": -0.046, "structure_is_from": "Alexandria"}, {"formula": "AuBi", "space_group": "P6_3/mmc", "share_of_atoms": 0.286, "formation_energy_eV_per_atom": -0.012, "structure_is_from": "Alexandria"}, {"formula": "Au", "share_of_atoms": 0.286}], "energy_above_that_mixture_meV_per_atom": 70}, "structure": {"cell": {"a": 3.978, "c": 8.659}, "sites": [["Cu", "1a", 0, 0, 0], ["Au", "1c", 0.5, 0.5, 0], ["Au", "4i", 0, 0.5, 0.2349], ["Bi", "1d", 0.5, 0.5, 0.5]], "relaxed_in": "r²SCAN", "before_relaxation": {"source": "a calculated one from the Alexandria database", "space_group": "P4/mmm", "cell": {"a": 4.061, "c": 8.617}, "sites": [["Cu", "1a", 0, 0, 0], ["Au", "1c", 0.5, 0.5, 0], ["Au", "4i", 0, 0.5, 0.2354], ["Bi", "1d", 0.5, 0.5, 0.5]]}}, "notes_on_the_results": {"notes": ["No lower state came from starting with parallel spins."]}, "run_times": {"relaxation_and_ground_state": ["The learned potential PET-MAD, first guess at the structure, which DFT may not use (7 atoms): 10 s on 4 vCPUs (AMD EPYC).", "Our DFT code, r²SCAN single point, 5 runs (7 atoms): from 7 s (256 k-points, light settings) to 14 s (648 k-points) on 4 vCPUs (AMD EPYC), summing to 53 s.", "Our DFT code, r²SCAN relaxation (7 atoms, 294 k-points, 5 steps): 17 s on 4 vCPUs (AMD EPYC).", "Our DFT code, r²SCAN single point with band energies (7 atoms, 294 k-points, bands at 160 k-points): 15 s on 4 vCPUs (AMD EPYC).", "Our DFT code, r²SCAN single point with density of states (7 atoms, 128 k-points, 1,024-point k-mesh for the density of states): 14 s on 4 vCPUs (AMD EPYC).", "Our DFT code, r²SCAN+SOC single point with density of states (7 atoms, 128 k-points, 1,024-point k-mesh for the density of states): 17 s on 16 vCPUs (AMD EPYC).", "Together these used 12 vCPU-minutes."]}}